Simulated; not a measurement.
{"formula": "Mg2NF", "space_group": "R-3m", "property": "electric field gradients and quadrupole couplings", "method": {"name": "r²SCAN", "program": "dft", "known_error": "In our tests on 74 crystals, 83 quadrupole couplings of various elements lay typically 10% from the measured ones, and within 25% four times in five, though small ones can be far off."}, "notes": ["The gradients are for atoms at rest. Vzz is the tensor's principal value of largest size. A coupling is the size of eQVzz/h, for the isotope's tabulated quadrupole moment Q (Stone, IAEA, INDC(NDS)-0833, 2021).", "The remaining notes are on the crystal's structure and ground state.", "The gap in r²SCAN is typically 20 to 30% too narrow, by our tests."], "values": {"sites": {"Mg": {"Vzz_1e21_V_per_m2": 2.53, "asymmetry": 0.0, "isotope": "25Mg", "quadrupole_coupling_size_MHz": 12.2, "highest_NQR_line_MHz": 3.66}, "N": {"Vzz_1e21_V_per_m2": 2.57, "asymmetry": 0.0, "Vzz_axis": "along c", "isotope": "14N", "quadrupole_coupling_size_MHz": 1.27, "highest_NQR_line_MHz": 0.954}, "F": {"Vzz_1e21_V_per_m2": -1.75, "asymmetry": 0.0}}}, "structure": {"cell": {"a": 3.156, "c": 15.281}, "sites": [["Mg", "6c", 0, 0, 0.2668], ["N", "3a", 0, 0, 0], ["F", "3b", 0, 0, 0.5]], "relaxed_in": "r²SCAN", "starting_structure": "a calculated one from the Alexandria database"}, "ground_state": {"method": "r²SCAN", "program": "dft", "energy_above_hull_meV_per_atom": 104, "magnetic_order": "none"}, "notes_on_the_results": {"notes": ["By Löwdin's projections, N's p orbital along the axis of Vzz holds 1.69 electrons, and the two across it 1.74 each on average. These counts move charge from anions to cations, so they compare only between sites with like neighbours, and to about 0.03 electron. In our tests an imbalance of under 0.2 electron followed the gradient poorly.", "The remaining notes are on the crystal's structure and ground state.", "Another structure of this formula, one from the Materials Project in space group I4_1/amd, lies 100 meV per atom below the crystal."]}, "run_times": {"this_property": ["r²SCAN single point with electric field gradients (4 atoms, 864 k-points): 3 s on 4 vCPUs (Intel Xeon).", "r²SCAN single point (4 atoms, 864 k-points): 3 s on 4 vCPUs (Intel Xeon).", "Together these used 24 vCPU-seconds."]}}